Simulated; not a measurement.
{"formula": "Zn4Ta2O9", "space_group": "P-1", "property": "elastic stiffness", "method": {"name": "r²SCAN, from the stresses under strains of about 1% with the atoms relaxed, at 0 K", "program": "dft", "known_error": "In our tests of r²SCAN on semiconductors and insulators without moments, the bulk modulus was typically 6% from the measured one (167 crystals), and the shear modulus 4%, mostly too high (57)."}, "notes": ["The constants are the independent ones, in Voigt's notation, with x along a and y in the plane of a and b.", "The first three moduli are a polycrystal's, as Hill's means of Reuss's and Voigt's bounds, and they give the sound speeds and the Debye temperature. The hydrostatic bulk modulus is a single crystal's, in the limit of zero pressure. The minimum conductivity is Cahill's estimate of what vibrations alone would carry in the same solid fully disordered, at high temperature, and isn't the crystal's.", "An elastically stable crystal can still have unstable vibrations.", "The values leave out spin–orbit coupling.", "The remaining notes are on the crystal's structure and ground state.", "In a wide-gap oxide of Ti, V, Nb, Ta, Mo or W, the gap in r²SCAN is typically 0 to 15% below the measured edge of absorption, by our tests."], "values": {"bulk_modulus_GPa": 137, "shear_modulus_GPa": 54.5, "young_modulus_GPa": 144, "poisson_ratio": 0.32, "elastically_stable": true, "elastic_constants_GPa": {"C11": 226, "C12": 104, "C13": 109, "C22": 202, "C23": 110, "C33": 202, "C44": 52.8, "C55": 66.2, "C66": 61.8, "C14": 13.3, "C15": 17.0, "C16": -3.4, "C24": 20.8, "C25": 10.7, "C26": -16.1, "C34": 2.2, "C35": 9.8, "C36": -5.7, "C45": -5.7, "C46": 1.7, "C56": 14.1}, "density_g_per_cm3": 7.3, "hydrostatic_bulk_modulus_GPa": 133, "bulk_modulus_bounds_GPa": [133, 142], "shear_modulus_bounds_GPa": [52.3, 56.7], "universal_anisotropy_index": 0.49, "bulk_over_shear_modulus": 2.52, "young_moduli_along_x_y_z_GPa": [151, 122, 125], "linear_compressibilities_along_x_y_z_per_TPa": [2.24, 3.0, 2.28], "longitudinal_sound_speed_km_per_s": 5.36, "transverse_sound_speed_km_per_s": 2.73, "mean_sound_speed_km_per_s": 3.06, "debye_temperature_K": 402, "minimum_lattice_thermal_conductivity_W_per_m_K": 1.2}, "structure": {"cell": {"a": 8.735, "b": 8.805, "c": 10.367, "alpha": 87.17, "beta": 87.34, "gamma": 61.31}, "sites": [["Zn", "2i", 0.0068, 0.258, 0.2308], ["Zn", "2i", 0.04, 0.3441, 0.5664], ["Zn", "2i", 0.1028, 0.561, 0.0585], ["Zn", "2i", 0.2215, 0.8006, 0.2571], ["Zn", "2i", 0.3283, 0.5955, 0.5453], ["Zn", "2i", 0.3394, 0.0641, 0.0695], ["Zn", "2i", 0.3611, 0.6738, 0.9613], ["Zn", "2i", 0.4283, 0.8951, 0.4522], ["Ta", "1a", 0, 0, 0], ["Ta", "1b", 0, 0, 0.5], ["Ta", "2i", 0.3068, 0.002, 0.7423], ["Ta", "2i", 0.3251, 0.3538, 0.2969], ["Ta", "2i", 0.3328, 0.3532, 0.8009], ["O", "2i", 0.0898, 0.0483, 0.3373], ["O", "2i", 0.0926, 0.7593, 0.9417], ["O", "2i", 0.0969, 0.056, 0.8372], ["O", "2i", 0.1166, 0.7537, 0.446], ["O", "2i", 0.1267, 0.4128, 0.9074], ["O", "2i", 0.1259, 0.4076, 0.4061], ["O", "2i", 0.218, 0.5631, 0.701], ["O", "2i", 0.2233, 0.9527, 0.5829], ["O", "2i", 0.2228, 0.2639, 0.1712], ["O", "2i", 0.2303, 0.9139, 0.078], ["O", "2i", 0.2378, 0.572, 0.2019], ["O", "2i", 0.2407, 0.2351, 0.6728], ["O", "2i", 0.4099, 0.0869, 0.8798], ["O", "2i", 0.4364, 0.4216, 0.9253], ["O", "2i", 0.442, 0.7668, 0.813], ["O", "2i", 0.4527, 0.4008, 0.4247], ["O", "2i", 0.4542, 0.7534, 0.3108], ["O", "2i", 0.4631, 0.0924, 0.3756]], "relaxed_in": "r²SCAN", "starting_structure": "a calculated one from the Materials Project"}, "ground_state": {"method": "r²SCAN", "program": "dft", "energy_above_hull_meV_per_atom": 29, "magnetic_order": "none"}, "run_times": {"this_property": ["r²SCAN relaxation in a fixed cell for the elastic constants, 13 runs (60 atoms, 48 k-points): from 60 s (5 steps) to 5.0 min (6 steps) on 16 vCPUs, summing to 30 min."]}}